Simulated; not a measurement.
{"formula": "Mn6CN", "space_group": "R-3", "property": "altermagnetism and spin splitting", "method": {"name": "r²SCAN", "program": "dft", "known_error": "Its classing of a given order agreed with a second analysis for all 137 antiferromagnets in our tests, so it is as sure as the calculated order and structure."}, "notes": ["The remaining notes are on the crystal's structure and ground state.", "r²SCAN can give a metal moments that are too large, or that the real one lacks, and can choose the wrong order.", "r²SCAN's large moments on Mn made several metals' volumes over 5% too large in our tests."], "caution": "The crystal's structure or ground state is in some doubt; see the notes after the results.", "values": {"is_altermagnet": false, "largest_spin_moment_within_a_sphere_μB": 3.13}, "structure": {"cell": {"a": 4.918, "c": 13.626}, "sites": [["Mn", "18f", 0.0015, 0.3315, 0.2501], ["C", "3a", 0, 0, 0], ["N", "3b", 0, 0, 0.5]], "relaxed_in": "r²SCAN", "starting_structure": "a calculated one from the Alexandria database"}, "ground_state": {"method": "r²SCAN", "program": "dft", "energy_above_hull_meV_per_atom": 57, "magnetic_order": "antiferromagnetic"}, "notes_on_the_results": {"notes": ["In the calculated order, spins are opposed in 2/3 of the Mn–Mn pairs at 2.79 Å and in 2/3 at 2.81 Å. The real crystal's pattern can be another.", "It isn't an altermagnet, since a translation takes one spin's atoms to the other's, which makes the two spins' bands the same at every k-point. None of the orders that were searched is one.", "The remaining notes are on the crystal's structure and ground state.", "In its magnetic order, a distortion strains the crystal by up to 1.7% and shifts atoms by up to 0.06 Å, which is averaged out in the structure that is given."]}}